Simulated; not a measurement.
{"formula": "In3AsSe3", "space_group": "Cm", "property": "point defect", "of": {"defect": "In vacancy", "site": ["In", "2a", 0, 0, 0]}, "method": {"name": "r²SCAN+rVV10 supercell at one k-point, searched from several starting structures in PBEsol, corrected for its size, and set against HSE06's band edges", "program": "VASP 6.6.1, with our DFT code for the band edges and the permittivity, and pydefect 0.10.1 for the correction", "known_error": "This sort of defect wasn't checked systematically, but donors' levels deeper than 0.1 eV were 0.4 eV from measured ones on average, and anion vacancies' 0.6 eV; formation energies were 0.5 eV off for Schottky and Frenkel pairs, nearly all in halides, and a like calculation of neutral oxygen vacancies was 0.8 eV off."}, "caution": "Some of these results are doubtful; see the notes after them.", "structure": {"cell": {"a": 13.842, "b": 4.151, "c": 7.222, "beta": 100.05}, "sites": [["In", "2a", 0, 0, 0], ["In", "2a", 0.2285, 0, 0.7639], ["In", "2a", 0.488, 0, 0.4961], ["As", "2a", 0.4215, 0, 0.8107], ["Se", "2a", 0.1847, 0, 0.0887], ["Se", "2a", 0.6791, 0, 0.5337], ["Se", "2a", 0.9121, 0, 0.2988]], "relaxed_in": "r²SCAN+rVV10", "starting_structure": "a calculated one from the Materials Project"}, "values": {"host_band_gap_eV": 0.91, "stable_charges": [-1], "further_charges_may_be_stable": true, "transition_levels": [], "formation_energy_with_fermi_level_at_valence_band_top_eV": {"-1": 2.31, "-2": 3.6, "-3": 4.99}, "formation_energy_with_fermi_level_in_mid_gap_eV": null, "growth_for_these_energies": {"favours_the_defect": "most", "chemical_potentials_from_elements_at_0_K_eV": {"In": -0.72}, "in_equilibrium_with": ["the phases into which the crystal would decompose, in its place", "elemental As", "solid InAs from the Materials Project"]}, "opposite_growth": {"chemical_potentials_from_elements_at_0_K_eV": {"In": -0.56}, "in_equilibrium_with": ["the phases into which the crystal would decompose, in its place", "solid In₂Se₃ (structure by analogy)", "solid InSe from the Materials Project"], "adds_to_formation_energy_eV": 0.17}}, "ground_state": {"method": "r²SCAN+rVV10", "program": "our DFT code", "energy_above_hull_meV_per_atom": 18, "magnetic_order": "none"}, "notes_on_the_results": {"notes": ["Charges from +1 to −3 were calculated, in a supercell of 56 atoms whose images lie 11.0 Å apart. There, at one mean-value k-point, away from Γ, VASP relaxed 21 defect structures with PBEsol, and then, with r²SCAN+rVV10, the best at each charge that the defect held. A relaxation stops, often at its first step in the second functional, once it is predicted to gain under 4 meV more in the first or 8 meV in the second, and that gain is counted. One that runs out of steps may have up to 50 meV left. The size correction (after Kumagai and Oba) uses a static permittivity of 10.1 to 16.7 by axis, from our DFT code's perturbation theory with r²SCAN. That functional gives this crystal a direct gap of only 0.50 eV, so the permittivity is a rough one, from a coarse k-mesh that avoids the points of high symmetry. Of three sites it is on the one that is lowest at a charge of −1, by 0.11 and 0.85 eV in PBEsol. Its other charges were started only there, and on another site its levels may differ.", "Aligned by the mean electrostatic potential, HSE06's valence-band top lies 0.29 eV below r²SCAN+rVV10's, and its conduction-band bottom 0.19 eV above r²SCAN+rVV10's, whose gap is 0.43 eV with the supercell's settings. Unless it is said below, a deep level stays put while those edges move, so its depth changes by that edge's shift.", "At a charge of −1, one Se atom nearby moves 1.6 Å towards the site, and then has 1 As at 2.41 Å and 1 In at 2.62 Å. At a charge of +1, one Se atom nearby moves 2.3 Å, into the empty site, and then has 2 As at 2.47 Å and 1 In at 2.92 Å.", "These energies put the crystal 18 meV per atom above its competing phases of other formulas, which is within the functional's error, so it is taken as level with them, which narrows the chemical potentials' range or fixes them.", "At a charge of 0 at least one starting structure didn't settle, or rearranged the whole cell, and is left out. Not every starting structure settled in the search for a distortion that traps an electron at a charge of +1, so a lower state at a charge of 0 may have been missed.", "These further numbers aren't settled. A state at a charge of 0 isn't counted, since a carrier might trap itself more deeply. If it is counted, then by r²SCAN+rVV10's own states, at +1, 0, −1, −2 and −3, the metastable (+1/0) lies 0.35 eV below the conduction-band bottom. At a charge of 0 the search for a trapped electron found one that is bound by 0.30 eV, but its level reached the gap's other edge, where this method can't follow it. The distortion that traps the electron costs 0.30 eV, so that its light would peak at 0.31 eV.", "At a charge of +1, but for the move of the valence-band top to HSE06's, holes are bound hardly more deeply than in the perfect crystal, if at all, and may lie on the host. So that charge isn't counted. Whether a charge more positive than −1 is stable isn't known, since that turns on an energy that this method can't give.", "These numbers aren't settled, and are only for information. With the Fermi level at the valence-band top, the formation energy came out at 1.23 eV at a charge of +1. Counted from the valence-band top, the runs put the level (+1/−1) at 0.54 eV. In mid-gap the formation energy came out at 1.69 eV.", "The size correction reaches 1.6 eV, so the energy at a charge of −3 is less sure. At a charge of +1 it has in effect become Se on In's site beside a vacancy of Se. No barrier to that change was calculated, so a plain vacancy may persist, with other levels. Only the nearest neighbours are listed, so longer bonds may be left out.", "The remaining notes are on the crystal's structure and ground state.", "In r²SCAN+rVV10, a gap as narrow as this crystal's is often half the real one, or less."]}, "run_times": {"this_property": ["Our DFT code, r²SCAN single point, 2 runs (7 atoms): 6 s (48 k-points) and 22 s (200 k-points) on 4 vCPUs (Intel Xeon).", "Our DFT code, r²SCAN single point with band energies, 3 runs (7 atoms): from 18 s (120 k-points, bands at 16 k-points) to 27 s (120 k-points, bands at 194 k-points) on 4 vCPUs, summing to 69 s.", "Our DFT code, HSE06 single point with band energies (7 atoms, 80 k-points, bands at 1 k-point): 2.5 min on 16 vCPUs (AMD EPYC).", "Our DFT code, r²SCAN DFPT permittivity and Born charges with their ground state (7 atoms, 48 k-points): 6.0 min on 4 vCPUs (Intel Xeon Platinum 8488C).", "Our DFT code, r²SCAN DFPT Γ-point phonons with their ground state (7 atoms, 48 k-points): 37 min on 4 vCPUs (Intel Xeon).", "pydefect, finite-size charge corrections, 32 runs: 2 to 4 s each on 4 vCPUs, summing to 72 s.", "Its runs, timed or not, include those on the perfect crystal, and any on an element, but not those behind its hull of competing phases."]}}